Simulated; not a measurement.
{"formula": "RbNa5I6", "space_group": "C2/m", "property": "electric field gradients and quadrupole couplings", "method": {"name": "r²SCAN+rVV10", "program": "dft", "known_error": "In our tests on 74 crystals, 83 quadrupole couplings of various elements lay typically 10% from the measured ones, and within 25% four times in five, though small ones can be far off."}, "notes": ["The gradients are for atoms at rest. Vzz is the tensor's principal value of largest size. A coupling is the size of eQVzz/h, for the isotope's tabulated quadrupole moment Q (Stone, IAEA, INDC(NDS)-0833, 2021). A site's number counts its element's sites in the structure's order.", "Spin–orbit coupling is left out, which can move the gradients at and beside I. In our tests it moved some heavy elements' by next to nothing, and Bi's in Bi₂Se₃ by over half.", "The remaining notes are on the crystal's structure and ground state.", "The gap of a halide in r²SCAN+rVV10 is typically 25 to 35% too narrow, by our tests.", "With spin–orbit coupling a gap in r²SCAN+rVV10 is usually too narrow, so it needn't be nearer the real one than the gap without."], "caution": "Some of these results are doubtful; see the notes after them.", "structure": {"cell": {"a": 8.058, "b": 13.945, "c": 8.032, "beta": 109.63}, "sites": [["Rb", "2a", 0, 0, 0], ["Na", "2d", 0, 0.5, 0.5], ["Na", "4g", 0, 0.3316, 0], ["Na", "4h", 0, 0.1618, 0.5], ["I", "4i", 0.2659, 0, 0.7352], ["I", "8j", 0.2342, 0.3221, 0.7402]], "relaxed_in": "r²SCAN+rVV10", "starting_structure": "a calculated one from the Alexandria database"}, "values": {"sites": {"Rb": {"Vzz_1e21_V_per_m2": 0.55, "asymmetry": 0.65, "isotope": "87Rb", "quadrupole_coupling_size_MHz": 1.76, "highest_NQR_line_MHz": 0.94}, "Na1": {"Vzz_1e21_V_per_m2": -0.56, "asymmetry": 0.43, "isotope": "23Na", "quadrupole_coupling_size_MHz": 1.4, "highest_NQR_line_MHz": 0.722}, "Na2": {"Vzz_1e21_V_per_m2": -0.121, "asymmetry": 0.73, "isotope": "23Na", "quadrupole_coupling_size_MHz": 0.304, "highest_NQR_line_MHz": 0.165}, "Na3": {"Vzz_1e21_V_per_m2": 0.34, "asymmetry": 0.12, "isotope": "23Na", "quadrupole_coupling_size_MHz": 0.845, "highest_NQR_line_MHz": 0.423}, "I1": {"Vzz_1e21_V_per_m2": 3.93, "asymmetry": 0.89, "Vzz_axis": "at 90° to its shortest bond (to Na)", "isotope": "127I", "quadrupole_coupling_size_MHz": 65.3, "highest_NQR_line_MHz": 17.6}, "I2": {"Vzz_1e21_V_per_m2": -3.82, "asymmetry": 0.43, "Vzz_axis": "towards a neighbouring Na", "isotope": "127I", "quadrupole_coupling_size_MHz": 63.6, "highest_NQR_line_MHz": 18.5}}}, "ground_state": {"method": "r²SCAN+rVV10", "program": "dft", "energy_above_hull_meV_per_atom": 20, "magnetic_order": "none"}, "notes_on_the_results": {"notes": ["By Löwdin's projections, I1's p orbital along the axis of Vzz holds 1.90 electrons, and the two across it 1.91 each on average; I2's p orbital along the axis of Vzz holds 1.91 electrons, and the two across it 1.90 each on average. These counts move charge from anions to cations, so they compare only between sites with like neighbours, and to about 0.03 electron. In our tests an imbalance of under 0.2 electron followed the gradient poorly.", "Where the asymmetry is near 1, Vzz's sign and axis say little."]}, "run_times": {"this_property": ["r²SCAN+rVV10 single point with electric field gradients (12 atoms, 96 k-points): 14 s on 16 vCPUs (Intel Xeon).", "r²SCAN+rVV10 single point (12 atoms, 96 k-points): 15 s on 16 vCPUs (Intel Xeon).", "Together these used 7.7 vCPU-minutes."]}}